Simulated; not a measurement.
{"formula": "La6SbTe5", "space_group": "C2/m", "property": "orbital make-up of the electronic states", "method": {"name": "r²SCAN+rVV10, with Löwdin's projections of the states", "program": "our DFT code", "known_error": "In our tests on 61 crystals, our DFT code and VASP agreed within 0.05 eV on a centre and 1 point on a share nine times in ten, but another choice of orbitals often changes a share by 10 to 60% of itself, and typically moves a centre by 0.1 eV, or by 0.3 for an early metal's d and 0.7 for a metal's p."}, "notes": ["Our DFT code projects the states on free atoms' orbitals, made orthogonal by Löwdin's method, and our own script averages over energy, so counts and shares are approximate.", "A shell's centre is the mean energy of the middle 80% of its filled states, over all its element's atoms, and its marks are the means around their 10% and 90% points. Its count includes its share of the bonds, so a formally empty shell has one too.", "Energies are from the Fermi level, and states are counted down to −12 eV, or −17 for La 5d, Sb 5s, Sb 5p, Te 5s and Te 5p. A shell may have gaps between its marks, so its centre is a mean and needn't be a level. Weight in a distant band can pull a mark far out, and the centre too.", "Densities of states are of both spins, and are converged to about 5%, except beside narrow peaks and in dips. Those at the Fermi level are averaged over about 0.1 eV, so beside a steep edge they take in its tail.", "The rest of the states lies in shells that aren't named, such as most elements' outer s, or in no orbital, as between the atoms. Most metals' empty p shells aren't projected on, so their neighbours' counts and shares take in part of that weight.", "The d shell of La is wide enough to take in part of the neighbours' states, so its weight in the filled states and at the Fermi level can be too high.", "The f shell of La is empty in the free atom, so its count is mixed in from other states, and its weight in the filled states and at the Fermi level depends much on the projection.", "These states are calculated without spin–orbit coupling, which would split Sb 5p and Te 5p."], "structure": {"cell": {"a": 7.932, "b": 13.741, "c": 7.924, "beta": 109.5}, "sites": [["La", "4i", 0.2464, 0, 0.7524], ["La", "8j", 0.2466, 0.1643, 0.2464], ["Sb", "2a", 0, 0, 0], ["Te", "2d", 0, 0.5, 0.5], ["Te", "4g", 0, 0.3334, 0], ["Te", "4h", 0, 0.1682, 0.5]], "relaxed_in": "r²SCAN+rVV10", "starting_structure": "a calculated one from the Alexandria database"}, "values": {"filled_shells": {"La 5d": {"electrons_per_atom": 2.2, "centre_eV": null, "lower_mark_eV": null, "upper_mark_eV": -0.3}, "La 4f": {"electrons_per_atom": 0.2, "centre_eV": -1.98, "lower_mark_eV": -4.1, "upper_mark_eV": -0.1}, "Sb 5s": {"electrons_per_atom": 1.5, "centre_eV": -9.45, "lower_mark_eV": -9.5, "upper_mark_eV": -9.3}, "Sb 5p": {"electrons_per_atom": 3.7, "centre_eV": -2.59, "lower_mark_eV": -3.6, "upper_mark_eV": -2.3}, "Te 5s": {"electrons_per_atom": 1.6, "centre_eV": -12.23, "lower_mark_eV": -12.5, "upper_mark_eV": -12.0}, "Te 5p": {"electrons_per_atom": 4.4, "centre_eV": -3.99, "lower_mark_eV": -4.8, "upper_mark_eV": -3.2}}, "states_at_the_fermi_level_per_eV_per_atom": 0.61, "mean_states_per_eV_per_atom_in_ranges_from_the_fermi_level": {"−1.5 to 0 eV": 0.28, "−0.3 to 0 eV": 0.5, "0 to 0.3 eV": 0.72, "0 to 1.5 eV": 2.91}, "shares_at_the_fermi_level_percent": {"La 5d": 71, "La 4f": 16, "Te 5p": 5, "Sb 5p": 1, "the rest": 6}, "states_at_the_fermi_level_per_eV_per_atom_of_its_element": {"La 5d": 0.87, "La 4f": 0.2, "Sb 5s": 0.003, "Sb 5p": 0.093, "Te 5s": 0.004, "Te 5p": 0.067}}, "ground_state": {"method": "r²SCAN+rVV10", "program": "our DFT code", "energy_above_hull_meV_per_atom": 0, "magnetic_order": "none"}, "notes_on_the_results": {"notes": ["Part of La 5d lies far down, among the s bands, which pull its lower mark down to −8.2 eV, and can pull its centre too, which comes out at −2.99 eV, so neither is given as a value.", "Within 1.5 eV of the Fermi level the density of states, per eV and atom and averaged over about 0.1 eV, is highest (12.46) at the upper end of that range. Within 1.5 eV of the Fermi level it is lowest (0.016) at the lower end of that range."]}, "run_times": {"this_property": ["Our DFT code, r²SCAN+rVV10 single point with density of states (12 atoms, 180 k-points, 900-point k-mesh for the density of states): 77 s on 16 vCPUs (AMD EPYC)."]}}